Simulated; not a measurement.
{"formula": "Cs3Ce2ScTe6", "space_group": "C2/m", "property": "relaxed structure and formation energy", "method": {"name": "r²SCAN+rVV10", "program": "dft", "known_error": "On compounds with a large volume per atom in our tests, it missed measured formation enthalpies by 0.06 eV per atom and volumes by 1.7% on average. Its competing phases and elements may have used any of our builds. Put on one zero, their energies agreed within 0.13 meV per atom in nine of ten, but about one magnetic run in fifty ended in another state."}, "notes": ["A learned potential took the relaxation's first steps, and DFT finished it. No distortion of lower symmetry was looked for, except any that an order of spins or orbitals brings, so the crystal may be unstable against one.", "The values with spin–orbit coupling rest on a further run, with no atom moved and the spins started along c. All the others leave it out.", "The hull is built from a list of measured and predicted phases of these elements, in the same method. Most of those were relaxed by a learned potential and then loosely by DFT, which in a few left the potential's cell as it was.", "In our tests the cohesive energies of 22 transition metals missed by 0.4 eV per atom on average, and a compound carries its elements' errors in proportion.", "A label such as Cs1 counts that element's sites, in the structure's order.", "The formation energy is relative to bcc Cs, fcc Ce, hcp Sc (ferromagnetic in r²SCAN+rVV10, unlike the real metal; the moments lower that metal by about 40 meV per Sc atom) and trigonal Te.", "Our list of phases has no other structure of this formula, so none was compared.", "r²SCAN leaves the 4f electron of trivalent Ce at the Fermi level, which can make an insulator a metal. A partly filled 4f shell has several states in r²SCAN, and a calculation can end in one that is up to 0.1 eV per atom above the lowest.", "r²SCAN+rVV10 can choose the wrong magnetic order, or give one to a crystal that really has none.", "The moment on Ce is the spin alone, without the orbital moment, which opposes the spin and is usually larger."], "caution": "Some of these results are doubtful; see the notes after them.", "values": {"formation_energy_eV_per_atom": -1.599, "energy_above_hull_meV_per_atom": 15, "cohesive_energy_eV_per_atom": 4.12, "band_gap_eV": 0.93, "gap_is_direct": true, "least_direct_gap_eV": 0.93, "density_g_per_cm3": 5.17, "volume_Å3_per_atom": 39.89, "magnetic_order": "antiferromagnetic", "kind_of_order_is_decided_in_this_method": true, "net_moment_μB_per_formula_unit": 0.0, "formation_energy_with_spin_orbit_eV_per_atom": -1.592, "band_gap_with_spin_orbit_eV": 0.87, "dimensions_of_bonding": 3, "is_polar": false, "nearest_neighbours_Å": {"Sc–Te": 2.99, "Ce–Te": 3.2, "Cs–Te": 3.75}, "neighbours": {"Cs1": "6 Te (4 at 3.75 and 2 at 3.89 Å)", "Cs2": "6 Te (2 at 3.75, 2 at 3.78 and 2 at 3.85 Å)", "Ce": "6 Te (4 at 3.20 and 2 at 3.21 Å) [CeTe₆ octahedron, angles 81 to 95°]", "Sc": "6 Te (4 at 2.99 and 2 at 3.01 Å) [ScTe₆ octahedron]", "Te1": "1 Sc at 3.01 Å, 2 Ce at 3.21 Å and 3 Cs (2 at 3.78 and 1 at 3.89 Å)", "Te2": "1 Sc at 2.99 Å, 2 Ce at 3.20 Å and 3 Cs (2 at 3.75 and 1 at 3.85 Å)"}, "lowest_mixture_of_other_formulas": [{"formula": "CsCeTe2", "space_group": "R-3m", "share_of_atoms": 0.667, "formation_energy_eV_per_atom": -1.679, "structure_is_by_analogy": true}, {"formula": "CsScTe2", "space_group": "P6_3/mmc", "share_of_atoms": 0.333, "formation_energy_eV_per_atom": -1.485, "structure_is_from": "Alexandria"}], "energy_above_that_mixture_meV_per_atom": 15}, "structure": {"cell": {"a": 7.915, "b": 13.703, "c": 9.215, "beta": 106.66}, "sites": [["Cs", "2a", 0, 0, 0], ["Cs", "4g", 0, 0.3262, 0], ["Ce", "4h", 0, 0.1659, 0.5], ["Sc", "2d", 0, 0.5, 0.5], ["Te", "4i", 0.2515, 0, 0.6939], ["Te", "8j", 0.22, 0.3433, 0.6902]], "relaxed_in": "r²SCAN+rVV10", "before_relaxation": {"source": "a calculated one from the Alexandria database", "space_group": "C2/m", "cell": {"a": 7.986, "b": 13.835, "c": 9.28, "beta": 106.69}, "sites": [["Cs", "2a", 0, 0, 0], ["Cs", "4g", 0, 0.3288, 0], ["Ce", "4h", 0, 0.1662, 0.5], ["Sc", "2d", 0, 0.5, 0.5], ["Te", "4i", 0.2491, 0, 0.6903], ["Te", "8j", 0.22, 0.3427, 0.6882]]}}, "notes_on_the_results": {"notes": ["Through its 6 Te, Ce shares edges with 3 Ce and 3 Sc. Through its 6 Te, Sc shares edges with 6 Ce. That count leaves out Cs.", "The band gap is direct, at the zone-boundary point k = (0, 1, 0). Here k is in the reciprocal axes of the conventional cell.", "Beside the open 4f shell of trivalent Ce, the gap in r²SCAN+rVV10 usually opens at the 4f levels, and one of this size was typically a third of HSE06's in our tests."]}, "run_times": {"relaxation_and_ground_state": ["The learned potential PET-MAD, first guess at the structure, which DFT may not use (12 atoms): 15 s on 4 vCPUs (AMD EPYC).", "r²SCAN+rVV10 single point (12 atoms, 3×3×3 k-mesh, spin-polarised): 78 s on 4 vCPUs (AMD EPYC).", "r²SCAN+rVV10 single point, 12 runs (spin-polarised): from 15 s (12 atoms, 45 k-points, light settings) to 90 s (24 atoms, 30 k-points, light settings) on 16 vCPUs, summing to 12 min.", "r²SCAN+rVV10 relaxation, 3 runs (12 atoms, spin-polarised): from 1.8 min (100 k-points, 2 steps) to 3.5 min (45 k-points, 8 steps) on 16 vCPUs, summing to 8.7 min.", "r²SCAN+rVV10 single point (12 atoms, 45 k-points, light settings): 15 s on 4 vCPUs (AMD EPYC).", "r²SCAN+rVV10 single point, 4 runs (24 atoms, spin-polarised, light settings): from 47 s to 99 s (both of those: 32 k-points) on 16 vCPUs (Intel Xeon), summing to 4.7 min.", "r²SCAN+rVV10 single point with band energies, 3 runs (12 atoms, spin-polarised): from 55 s (24 k-points, bands at 10 k-points) to 4.0 min (100 k-points, bands at 98 k-points) on 16 vCPUs, summing to 6.9 min.", "r²SCAN+rVV10+SOC single point with band energies (12 atoms, 24 k-points, bands at 10 k-points): 3.2 min on 16 vCPUs (AMD EPYC).", "Together these used 9.5 vCPU-hours."]}}